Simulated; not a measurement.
{"material": "amorphous Zr₂Al₂O₇", "defect": "Ge in place of Al", "method": "These results are calculated by density functional theory, in the hybrid HSE06 unless a key names another functional. The film is modelled by 6 periodic cells, with no surface, which were chosen from 8 for a low energy and a wide gap. First the learned potential PET-MAD-S 1.6 quenched them from the melt at about 60 K/ps, with springs to keep hot anions from pairing. r²SCAN then aged each by keeping whichever of over 100 local disturbances lowered it, and r²SCAN+rVV10 relaxed it to zero stress. Plain r²SCAN then relaxed its atoms once more. Each site is a random Al atom of a cell. The film only relaxes about the defect, and isn't melted or annealed with it, so an impurity that was there during growth may be bonded otherwise. Our plane-wave PAW DFT code relaxed each charge at fixed volume and spin, first in r²SCAN (500 eV) from distorted starts and from the neighbouring charges' structures, and then in HSE06 (450 eV) from the best of those, at Γ. Spin–orbit coupling and zero-point motion are left out. Charged cells have Kumagai and Oba's correction, and vertical levels that of Gake et al., both in our own code, with the film's dielectric constants from perturbation theory in r²SCAN, at Γ in one to three of its cells.", "known_error": "In our tests, mostly on vacancies, H and main-group guests in oxides and nitrides, a site's thermodynamic level in HSE06 moved by 0.05 eV in VASP at the same structures (root mean square), by 0.2 in a cell four times as large, and by 0.2 with 60% more starts, which moved a mean of six sites by 0.1. Most hardly moved, and a few by 1 eV or more. Those starts moved HSE06's vertical levels by 0.4 eV, and formation energies in both HSE06 and r²SCAN by 0.2, apart from two sites in Si₃N₄. Where we compared them, HSE06's gaps of such cells lay from about 1.5 eV under measured ones (SiO₂ and AlN) to about 1 over (Nb₂O₅), so whether a level near an edge is in a real film's gap isn't settled.", "check_against_measurements": "In HSE06, eleven vertical levels in amorphous oxides were 0.9 eV from measured absorption, photoemission and detrapping energies (root mean square), which misses our bar of 0.6, though an absorption also has the attraction that these leave out. The error in a change was 1.2 eV, against 2.1 for predicting none. HSE06's thermodynamic levels in two silicate glasses failed against redox potentials in melts: under 80% of pairs were in order, and changes were worse than predicting none. A melt compensates each charge and these cells don't, and the errors follow the defect's charge, by about 1 eV for each unit.", "definitions": "A level is the Fermi level at which two relaxed charges are equal in energy, whatever barrier lies between them. A vertical level keeps the atoms of its first charge, and has no attraction between electron and hole. Each method's edges are its own highest filled and lowest empty levels of the same cell with nothing added. They can be tail states, and they and the film's own traps can lie on the miscoordinated atoms that a fast quench leaves. U is the level at which a charge gains an electron less that at which it loses one. It is given only at sites where every carrier is on or beside the defect, and the spin on the Ge changes in both steps with no bond between anions made or broken, so its mean needn't be the difference of the mean levels. A carrier counts as spread if under about half of it lies in a sphere of 15 atoms' volume. So small a cell can't hold a shallow, hydrogen-like state. A state with no unpaired electron is spin-restricted. Each method has its own state of each charge, which is the lowest that it found, except that one with a spread carrier has to be 0.7 eV lower to count, and one with a carrier trapped elsewhere 0.5 eV. Charges that weren't tried can be lower, as the film itself can trap further carriers. A bond is any contact within 0.45 Å of the covalent radii's sum that no third atom bridges at over 80°. Formation energies have the Fermi level at the method's own valence edge, and exchange atoms with Ge and fcc Al. They leave out what the glass itself gained, where undoing the defect shows a gain. If the Ge held all the change, its formal valence would be the charge plus 3. An atom's spin or share is that in its Voronoi cell.", "charges_tried": ["+1", "0", "−1"], "site": "1 of 6", "place_angstrom": [3.92, 2.64, 0.07], "bonds_of_the_Al_that_was_there_in_r2scan": "O at 1.75, O at 1.77, O at 1.78, O at 1.78 Å", "the_host_cells_atoms_by_number_of_bonds_in_r2scan": {"Al": {"4": 6, "5": 12, "6": 2}, "O": {"3": 49, "4": 20, "5": 1}, "Zr": {"5": 1, "6": 5, "7": 11, "8": 3}}, "structure_before_relaxing_made_from_the_r2scan_host": {"lattice_angstrom": [[10.687, 0.014, -0.02], [0.013, 10.925, -0.003], [-0.019, -0.003, 10.468]], "positions_angstrom": {"Al1": [6.76, 8.61, 7.38], "Al2": [6.93, 5.65, 7.02], "Al3": [1.57, 10.05, 5.78], "Al4": [-0.47, 3.11, 3.59], "Al5": [4.49, 10.68, 9.73], "Al6": [6.2, 10.56, 2.06], "Al7": [4.22, 9.47, 6.69], "Al8": [9.28, 9.75, 7.52], "Al9": [1.66, 5.19, 5.63], "Al10": [7.29, 9.53, 4.71], "Al11": [7.59, 9.87, 10.31], "Al12": [4.49, 6.7, 8.56], "Al13": [7.41, 6.09, 4.16], "Al14": [9.52, 4.32, 1.08], "Al15": [1.07, 5.98, 2.55], "Al16": [9.47, 0.79, 5.26], "Al17": [6.32, 3.26, 4.87], "Al18": [4.49, 6.58, 5.16], "Al19": [0.92, 8.93, 2.6], "O20": [3.4, 10.61, 5.44], "O21": [5.0, 8.1, 7.64], "O22": [8.96, 2.8, 2.08], "O23": [4.42, 8.3, 1.84], "O24": [9.03, 2.48, 4.87], "O25": [7.28, 6.44, 2.33], "O26": [1.85, 5.67, 0.85], "O27": [8.64, 0.37, 6.73], "O28": [8.76, 5.89, 5.44], "O29": [1.59, 9.46, 4.12], "O30": [7.3, 7.07, 8.02], "O31": [1.84, 4.18, 7.26], "O32": [-0.1, 4.56, 2.58], "O33": [3.35, 9.39, 9.82], "O34": [4.6, 3.74, 5.22], "O35": [5.9, 10.43, 0.28], "O36": [7.5, 9.87, 8.48], "O37": [0.56, 0.66, 5.73], "O38": [7.86, 1.96, 8.69], "O39": [0.34, 3.85, 5.24], "O40": [8.67, 10.65, 4.12], "O41": [4.57, 6.05, 3.49], "O42": [3.37, 0.95, -0.08], "O43": [6.15, 1.55, 5.48], "O44": [7.76, 4.23, 10.83], "O45": [3.23, 2.04, 6.56], "O46": [9.56, 6.17, 0.76], "O47": [4.72, 6.81, 10.28], "O48": [3.39, 5.73, 6.22], "O49": [5.83, 9.82, 3.61], "O50": [10.38, 10.58, 8.75], "O51": [10.85, 1.46, 3.15], "O52": [6.22, 6.38, 5.51], "O53": [2.86, 2.98, 1.46], "O54": [1.32, 1.43, 8.67], "O55": [3.83, 11.28, 2.9], "O56": [-0.14, 3.57, 10.28], "O57": [8.04, 7.96, 3.96], "O58": [2.02, 7.59, 2.29], "O59": [8.65, 0.41, 0.11], "O60": [5.28, 2.63, 3.27], "O61": [5.44, 5.22, 8.05], "O62": [10.5, 7.3, 3.24], "O63": [6.11, 9.84, 6.15], "O64": [4.06, 8.25, 5.14], "O65": [10.73, 9.19, 6.3], "O66": [0.7, 6.62, 6.08], "O67": [2.1, 5.26, 3.86], "O68": [5.67, 2.58, 10.62], "O69": [5.45, 2.52, 7.94], "O70": [8.13, 8.13, -0.07], "O71": [1.08, 8.46, 9.91], "O72": [8.28, 4.87, 8.16], "O73": [7.13, 3.94, 6.31], "O74": [0.46, 0.96, 0.63], "O75": [10.11, 9.51, 1.95], "O76": [4.85, 10.79, 8.02], "O77": [7.09, 1.13, 2.26], "O78": [2.7, 6.63, 8.82], "O79": [5.02, 4.55, 1.55], "O80": [10.09, 2.78, 7.62], "O81": [0.17, 5.92, 8.7], "O82": [8.25, 8.75, 6.21], "O83": [7.69, 9.65, 1.75], "O84": [3.33, 3.76, 9.31], "O85": [1.99, 10.05, 1.59], "O86": [2.6, 2.41, 3.89], "O87": [2.4, 9.23, 7.21], "O88": [7.17, 4.32, 3.7], "O89": [9.74, 8.08, 8.17], "Zr90": [3.94, 3.85, 7.23], "Zr91": [2.01, 1.23, 2.18], "Zr92": [6.78, 3.53, 9.09], "Zr93": [1.47, 4.69, 9.6], "Zr94": [6.59, 0.8, 7.35], "Zr95": [9.14, 0.49, 2.08], "Zr96": [9.2, 3.98, 6.33], "Zr97": [3.71, 4.08, 3.12], "Zr98": [3.67, 9.29, 3.45], "Zr99": [9.92, 1.6, 9.38], "Zr100": [9.8, 7.68, 5.22], "Zr101": [2.82, 7.72, 0.36], "Zr102": [8.96, 6.59, 9.25], "Zr103": [1.26, 2.2, 6.86], "Zr104": [5.43, 6.49, 1.69], "Zr105": [4.16, 1.43, 4.74], "Zr106": [1.51, 10.52, 9.91], "Zr107": [8.81, 7.86, 1.89], "Zr108": [6.8, 3.1, 1.9], "Zr109": [1.06, 7.73, 7.9], "Ge110": [3.92, 2.64, 0.07]}}, "gap_in_hse06_ev": 5.54, "gap_in_r2scan_ev": 4.32, "levels": [{"charges": "+1/0", "above_valence_edge_in_hse06_ev": 5.0, "below_conduction_edge_in_hse06_ev": 0.54, "above_valence_edge_in_r2scan_ev": 4.02}, {"charges": "0/−1", "above_valence_edge_in_hse06_ev": 3.55, "below_conduction_edge_in_hse06_ev": 1.99, "above_valence_edge_in_r2scan_ev": 2.76}, {"charges": "+1/−1", "above_valence_edge_in_hse06_ev": 4.28, "below_conduction_edge_in_hse06_ev": 1.27, "above_valence_edge_in_r2scan_ev": 3.39}], "vertical_levels": [{"from_charge": "0", "to_charge": "+1", "above_valence_edge_in_hse06_ev": 2.84, "below_conduction_edge_in_hse06_ev": 2.7}, {"from_charge": "0", "to_charge": "−1", "above_valence_edge_in_hse06_ev": 5.37, "below_conduction_edge_in_hse06_ev": 0.17}, {"from_charge": "−1", "to_charge": "0", "above_valence_edge_in_hse06_ev": 1.54, "below_conduction_edge_in_hse06_ev": 4.0}], "u_by_charge_in_hse06_ev": {"0": -1.44}, "states_in_hse06": [{"charge": "+1", "unpaired_electrons": 0, "lowest_of_the_charges_tried_at_fermi_levels": "below 4.28 eV", "formation_energy_in_r2scan_ev": 1.94, "correction_included_in_hse06_ev": 0.2, "bonds_of_the_added_Ge": "O at 1.74, O at 1.75, O at 1.77, O at 1.77 Å", "unpaired_electrons_tried_in_either_method": [0], "starts": {"HSE06": 1, "r²SCAN": 7}, "largest_force_ev_per_angstrom": 0.015}, {"charge": "0", "unpaired_electrons": 1, "carriers": "on or beside the defect", "formation_energy_in_r2scan_ev": 5.97, "bonds_of_the_added_Ge": "O at 1.85, O at 1.85, O at 1.86, O at 1.95 Å", "atoms_with_most_spin": [{"atom": "Ge110", "spin": 0.39}, {"atom": "O42", "spin": 0.17, "from_the_added_atom_angstrom": 2.0, "bonds": "Al at 1.82, Ge at 1.95, Zr at 2.22, Zr at 2.36 Å"}, {"atom": "O84", "spin": 0.11, "from_the_added_atom_angstrom": 1.8, "bonds": "Ge at 1.85, Zr at 2.08, Zr at 2.18 Å"}, {"atom": "O68", "spin": 0.1, "from_the_added_atom_angstrom": 1.9, "bonds": "Ge at 1.86, Zr at 2.11, Zr at 2.11 Å"}], "unpaired_electrons_tried_in_either_method": [1], "starts": {"HSE06": 1, "r²SCAN": 14}, "largest_force_ev_per_angstrom": 0.006, "relaxed_positions_of_atoms_that_moved_over_0.15_angstrom": {"O42": [3.22, 0.71, 0.12], "O53": [2.99, 2.93, 1.35], "O84": [3.34, 3.93, 9.27], "Ge110": [3.94, 2.51, -0.17]}}, {"charge": "−1", "unpaired_electrons": 0, "carriers": "on or beside the defect", "lowest_of_the_charges_tried_at_fermi_levels": "above 4.28 eV", "formation_energy_in_r2scan_ev": 8.73, "correction_included_in_hse06_ev": 0.01, "bonds_of_the_added_Ge": "O at 1.86, O at 1.90, O at 1.94 Å", "other_minima": [{"uncorrected_energy_over_this_in_hse06_ev": 0.29, "unpaired_electrons": 0}], "unpaired_electrons_tried_in_either_method": [0, 2], "starts": {"HSE06": 2, "r²SCAN": 28}, "largest_force_ev_per_angstrom": 0.034, "relaxed_positions_of_atoms_that_moved_over_0.15_angstrom": {"Al2": [7.06, 5.67, 6.93], "Al12": [4.38, 6.49, 8.58], "O42": [3.35, 0.82, 0.13], "O61": [5.65, 5.2, 7.94], "O78": [2.58, 6.92, 8.85], "O84": [3.59, 4.83, 8.95], "Zr93": [1.59, 4.83, 9.49], "Ge110": [3.7, 2.62, -0.2]}}]}